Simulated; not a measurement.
{"formula": "Ti3PbC2", "space_group": "P6_3/mmc", "property": "band gap", "method": {"name": "HSE06, without phonons or spin–orbit coupling", "program": "dft", "known_error": "In our tests HSE06 closed several narrow gaps, of up to 0.3 eV, and an optical one of 0.75 eV. A zero can also be false where the real crystal has a lower symmetry."}, "values": {"band_gap_eV": 0.0, "band_gap_with_spin_orbit_eV": null}, "structure": {"cell": {"a": 3.172, "c": 18.854}, "sites": [["Ti", "2a", 0, 0, 0], ["Ti", "4f", "1/3", "2/3", 0.1216], ["Pb", "2b", 0, 0, 0.25], ["C", "4f", "1/3", "2/3", 0.5678]], "relaxed_in": "r²SCAN", "starting_structure": "a calculated one, made by putting other elements into a structure from the Materials Project or the Crystallography Open Database and relaxing it with the learned potential PET-OMat"}, "ground_state": {"method": "r²SCAN", "program": "dft", "energy_above_hull_meV_per_atom": 0, "band_gap_eV": 0.0, "band_gap_with_spin_orbit_eV": 0.0, "magnetic_order": "none"}, "notes_on_the_results": {"notes": ["HSE06 with spin–orbit coupling wasn't run, since so plain a metal would have no gap with it either."]}, "run_times": {"this_property": ["HSE06 single point with band energies (12 atoms, 162 k-points, bands at 6 k-points): 38 s on 16 vCPUs (AMD EPYC)."]}}